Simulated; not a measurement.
{"formula": "CsMnICl2", "space_group": "R-3m", "property": "effective masses", "method": {"name": "r²SCAN+U+rVV10 without spin–orbit coupling or phonons, as the bare bands' conductivity masses, averaged over each edge's carriers at 300 K", "program": "The DFT code and BoltzTraP2 26.3.1"}, "notes": ["A carrier's mass is the harmonic mean over directions.", "The distance to the next band is the least at one k-point, among the states within 0.1 eV of the edge.", "Spin–orbit coupling on its heavy atoms can change the masses markedly.", "Spin–orbit coupling splits a degenerate valence top, and can make the holes' density-of-states mass lighter.", "The moments are held in their order, which a real crystal may have lost at 300 K. Another order, even of nearly the same energy, can halve or double a heavy mass.", "Values are capped at 50 mₑ. A heavier mass is only rough, and the interpolation's noise can make it far too light.", "These masses can depend strongly on the U, and with the same U two codes differed by a quarter in one of our tests. Real carriers in such a crystal may hop as small polarons, which are left out.", "The remaining notes are on the crystal's structure and ground state.", "In our tests on five chlorides and bromides, the gap in r²SCAN with a U was up to 1.5 eV too narrow.", "With spin–orbit coupling a gap in r²SCAN+U+rVV10 is usually too narrow, so it needn't be nearer the real one than the gap without.", "r²SCAN+U+rVV10 can choose the wrong magnetic order, or give one to a crystal that really has none."], "caution": "Some of these results are doubtful; see the notes after them.", "values": {"electron_mass_mₑ": 3.2, "electron_masses_by_direction_mₑ": {"in the ab plane": 2.3, "along c": 20}, "electron_density_of_states_mass_mₑ": 2.3, "effective_density_of_conduction_states_at_300_K_per_cm3": 8.9e+19, "distance_to_the_next_conduction_band_of_its_spin_eV": 0.02, "hole_mass_mₑ": 1.6, "hole_masses_by_direction_mₑ": {"in the ab plane": 1.1, "along c": "over 50"}, "hole_density_of_states_mass_mₑ": 4.4, "effective_density_of_valence_states_at_300_K_per_cm3": 2.3e+20, "distance_to_the_next_valence_band_of_its_spin_eV": 0.0}, "structure": {"cell": {"a": 7.773, "c": 28.723}, "sites": [["Cs", "3a", 0, 0, 0], ["Cs", "6c", 0, 0, 0.2146], ["Mn", "3b", 0, 0, 0.5], ["Mn", "6c", 0, 0, 0.3939], ["I", "9e", 0.5, 0, 0], ["Cl", "18h", 0.1508, 0.8492, 0.5533]], "relaxed_in": "r²SCAN+U+rVV10 (U = 1.7 eV on Mn)", "starting_structure": "a calculated one, made by putting other elements into a structure from the Materials Project or the Crystallography Open Database and relaxing it with the learned potential PET-OMat"}, "ground_state": {"method": "r²SCAN+U+rVV10", "program": "dft", "energy_above_hull_meV_per_atom": 53, "magnetic_order": "antiferromagnetic"}, "notes_on_the_results": {"notes": ["Holes: 1.05 mₑ in the ab plane and over 1300 along c, with a harmonic mean of 1.58. Their density-of-states mass, with all bands and valleys, is 4.42 mₑ. Four bands of one spin meet at the edge, to within 5 meV.", "The magnetic cell is twice as large as the crystal's primitive cell. That folds the bands, so the next band can be the same one, brought from another wavevector.", "The remaining notes are on the crystal's structure and ground state.", "The ground state's band edges weren't searched for again with spin–orbit coupling, so its gap with that may be too wide."], "on_the_method": {"known_error": "We have no test on magnets or on bands as narrow as its electrons', whose masses depend strongly on the functional and the U, and whose real carriers often hop as small polarons."}}, "run_times": {"this_property": ["r²SCAN+U+rVV10 single point with band energies, 9 runs (30 atoms, 49 k-points, spin-polarised): from 23 s (bands at 1 k-point) to 8.4 min (bands at 160 k-points) on 16 vCPUs (Intel Xeon), summing to 36 min.", "BoltzTraP2, band interpolation and Boltzmann transport (30 atoms, 34 bands, 348 irreducible k-points): 10 s on 4 vCPUs (AMD EPYC).", "Together these used 9.6 vCPU-hours."]}}